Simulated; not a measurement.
{"formula": "RbU2Se5", "space_group": "Immm", "property": "magnetic ground state among collinear orders", "method": {"name": "r²SCAN+rVV10", "program": "dft", "known_error": "On compounds of Ce, Yb and the actinides in our tests, it told rightly whether a magnet has a net moment or is an antiferromagnet in 29 of 41, and gave moments to 30 of 43 that have no magnetic order. Its competing phases and elements may have used any of our builds. Put on one zero, their energies agreed within 0.13 meV per atom in nine of ten, but about one magnetic run in fifty ended in another state."}, "notes": ["The moments are spins alone, and a site's is that within a sphere whose radius is about 0.4 of its atom's shortest bond.", "A label such as Se2 counts that element's sites, in the structure's order.", "The values with spin–orbit coupling rest on a further run, with no atom moved and the spins started along c. All the others leave it out. A small change in an actinide's spin doesn't show that the coupling matters little.", "A partly filled 5f shell has several states in r²SCAN, and a calculation can end in one that is up to 0.1 eV per atom above the lowest, with another gap and another ranking of the magnetic orders.", "The moments on uranium are the spins alone, without the orbital moment, which opposes the spin and is usually as large or larger. The real moments on uranium, and their order, may be quite different, or they may vanish.", "r²SCAN puts the filled 5f levels of uranium too high and the empty ones too low, which can close a gap.", "r²SCAN+rVV10 can give a metal moments that are too large, or that the real one lacks, and can choose the wrong order."], "caution": "Some of these results are doubtful; see the notes after them.", "structure": {"cell": {"a": 4.302, "b": 7.082, "c": 14.878}, "sites": [["Rb", "2a", 0, 0, 0], ["U", "4j", 0.5, 0, 0.3163], ["Se", "2d", 0.5, 0, 0.5], ["Se", "8l", 0, 0.2569, 0.3439]], "relaxed_in": "r²SCAN+rVV10", "starting_structure": "a calculated one from the Open Quantum Materials Database"}, "values": {"magnetic_order": "antiferromagnetic", "kind_of_order_is_decided_in_this_method": true, "net_moment_μB_per_formula_unit": 0.0, "site_moments_μB": {"U": [1.72, -1.72], "Se2": [0.1, -0.1]}, "with_spin_orbit": {"sizes_of_spin_moments_μB": {"U": 1.58}}, "without_it_on_the_same_k_points": {"sizes_of_spin_moments_μB": {"U": 1.72}}, "list_of_orders": [{"order": "the ground state's order (spins opposed in none of the U–U pairs at 4.30 Å, none at 4.59 Å and all at 5.47 Å)", "energy_meV_per_magnetic_atom": -5.4}, {"order": "spins opposed in none of the U–U pairs at 4.30 Å, half at 4.59 Å and all at 5.47 Å", "energy_meV_per_magnetic_atom": -0.4}, {"order": "parallel spins", "energy_meV_per_magnetic_atom": 0}, {"order": "spins opposed in none of the U–U pairs at 4.30 Å, half at 4.59 Å and none at 5.47 Å", "energy_meV_per_magnetic_atom": 6.3}]}, "ground_state": {"method": "r²SCAN+rVV10", "program": "dft", "energy_above_hull_meV_per_atom": 7}, "notes_on_the_results": {"notes": ["By their coarse meshes of k-points, the list's energies can be several meV off.", "Spins are parallel out to 4.59 Å, and opposed in all of the U–U pairs at 5.47 Å and in all at 6.96 Å. The spins form (001) layers 2.0 to 5.5 Å apart, two up and two down. The pairs that Se bridges at over 140° are U–Se–U at 5.47 Å (180°), all opposed.", "This is the lowest state found from 12 collinear starts. The list's distances and energies, per U, are from rougher runs with fewer k-points, on the structure relaxed from parallel spins. With the full k-points, and relaxed only where that promised a gain, this state lies 4.8 meV per U below parallel spins. Relaxing this order promised next to no gain, so its structure is the one to which the parallel start relaxed. The list leaves out further states, from +6.6 up."]}}